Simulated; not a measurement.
{"formula": "K3LiMn2Br9", "space_group": "P-3m1", "property": "plasma frequency and Fermi velocity", "method": {"name": "r²SCAN+U+rVV10 (U = 1.7 eV on Mn)", "program": "The DFT code and BoltzTraP2 26.3.1", "known_error": "In our tests on 28 metals, its plasma frequencies missed the measured ones by 13% in the median and were mostly too high, most of all in the magnets Fe and FeSn, at 1.7 and 2.6 times the measured."}, "notes": ["BoltzTraP2 interpolated the bands from 182 irreducible k-points. The sums over the Fermi surface are at 300 K, without spin–orbit coupling. The plasma frequency is Drude's, unscreened. All electrons are taken to have one mean free path λ, which isn't calculated. Correlations that make electrons heavier are left out.", "These figures depend on the U, and this method can leave a real Mott insulator metallic.", "These are the figures of the magnetic order that is given, and can change much with that order.", "The remaining notes are on the crystal's structure and ground state.", "r²SCAN+U+rVV10 can choose the wrong magnetic order, or give one to a crystal that really has none."], "caution": "The crystal's structure or ground state is in some doubt; see the notes after the results.", "structure": {"cell": {"a": 7.378, "c": 9.085}, "sites": [["K", "1a", 0, 0, 0], ["K", "2d", "1/3", "2/3", 0.3477], ["Li", "1b", 0, 0, 0.5], ["Mn", "2d", "1/3", "2/3", 0.826], ["Br", "3e", 0.5, 0, 0], ["Br", "6i", 0.167, 0.833, 0.6717]], "relaxed_in": "r²SCAN+U+rVV10 (U = 1.7 eV on Mn)", "starting_structure": "a calculated one from the Alexandria database"}, "values": {"plasma_frequency_eV": 0.97, "rms_fermi_velocity_1e5_m_per_s": 3.04, "resistivity_times_mean_free_path_1e-16_ohm_m2": 164, "lowest_plasma_frequency_eV": 0.68, "highest_plasma_frequency_eV": 1.08, "resistivity_times_mean_free_path_along_best_axis_1e-16_ohm_m2": 134, "resistivity_times_mean_free_path_along_worst_axis_1e-16_ohm_m2": 303, "spin_polarisation_of_current_percent": 100}, "ground_state": {"method": "r²SCAN+U+rVV10", "program": "dft", "energy_above_hull_meV_per_atom": 54, "magnetic_order": "ferromagnetic"}, "notes_on_the_results": {"notes": ["The plasma frequency is 1.08 eV in the ab plane and 0.68 along c, with a root mean square of 0.97.", "The resistivity times λ is 134 × 10⁻¹⁶ Ω m² in the ab plane and 303 along c, with a harmonic mean of 164.", "The mean plasma frequency is 0.97 eV for the majority spin and 0.00 eV for the minority spin, which add in squares. In these sums the two spins have 0.11 and 0.00 states per eV and atom. With one relaxation time, the current's spin polarisation is 100%, in favour of the majority spin.", "The remaining notes are on the crystal's structure and ground state.", "The ground state's Fermi level lies about 0.3 eV below a gap of about 2.9 eV, with 1 hole between them for every 15 atoms.", "The crystal comes out as a metal with its U, which suits insulators: a U favours moments, and an order of charges or orbitals that would open a gap can be missed."]}, "run_times": {"this_property": ["r²SCAN+U+rVV10 single point with band energies, 5 runs (15 atoms, 288 k-points, spin-polarised): from 30 s (bands at 31 k-points) to 94 s (bands at 320 k-points) on 16 vCPUs (Intel Xeon), summing to 5.3 min.", "BoltzTraP2, band interpolation and Boltzmann transport, 3 runs (15 atoms, 10 bands): from 2 s (182 irreducible k-points) to 3 s (62 irreducible k-points) on 4 vCPUs (AMD EPYC), summing to 8 s.", "Together these used 86 vCPU-minutes."]}}